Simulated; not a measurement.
{"formula": "CuP2", "space_group": "P2_1/c", "property": "lattice thermal conductivity", "of": {"temperature_K": 300}, "method": {"name": "the phonons' Boltzmann equation with three-phonon, four-phonon and isotope scattering, and wave-like tunnelling between branches, on forces from r²SCAN", "program": "The DFT code, phono3py 4.13 and FourPhonon 1.3, with our own scripts for the force constants", "known_error": "In our test of r²SCAN near 300 K on 44 crystals that are bonded in three dimensions, it lay typically 13% above single crystals' measured values and 50% above polycrystals', and one in ten was off by a factor of 2."}, "notes": ["The conductivity is a mean over directions, for the perfect lattice as it is at 0 K, whether or not that survives to this temperature.", "The force constants were fitted to the forces in 118 randomly displaced supercells, with Born charges found by perturbation theory with r²SCAN.", "The strongest bonds set the cubic forces' share, which says little of a loosely held atom.", "The carriers' medians are weighted by the heat that each mode carries, and that of the free path needn't be the product of the other two. These medians follow whichever modes still carry the heat, so more scattering can raise them.", "Branches are counted from the lowest at each wavevector.", "The phonons' mesh has 693 wavevectors, and a listed mode's share of the heat is that of all its equivalent wavevectors together. The modes nearest Γ also stand for the longer waves that the mesh misses, so their shares, and those of the lowest frequencies, depend on the mesh. The four-phonon rates are sampled at random, so the lifetime and share of a mode that is scattered mostly that way can be far off.", "Tunnelling between branches is in the conductivity, and is left out of the shares of the heat and of the medians.", "The grains' walls are taken to scatter every phonon. The values by axis within one grain have the bulk crystal's tunnelling.", "An element's sites are numbered in the order in which the structure lists them.", "Wavevectors q are in the reciprocal axes of the conventional cell."], "values": {"conductivity_W_per_m_K": 2.9, "conductivity_by_axis_W_per_m_K": {"a": 3.1, "b": 2.8, "c": 3.0}, "principal_conductivities_W_per_m_K": [2.6, 2.8, 3.3], "isotopically_pure_conductivity_W_per_m_K": 2.9, "conductivity_in_100_nm_grains_W_per_m_K": 1.9, "conductivity_by_axis_within_one_100_nm_grain_W_per_m_K": {"a": 1.9, "b": 1.8, "c": 2.0}, "frequency_below_which_heat_is_carried_in_100_nm_grains_cm-1": {"50%": 57, "90%": 177}, "percent_of_heat_by_the_lowest_three_branches_in_100_nm_grains": 74, "lattice_thermal_diffusivity_mm2_per_s": 1.3, "isochoric_heat_capacity_MJ_per_m3_K": 2.23, "heat_carriers": {"median_free_path_nm": 60, "median_speed_km_per_s": 3.4, "median_lifetime_ps": 16, "percent_of_heat_capacity_that_carries_half_the_heat": 0.33}, "frequency_below_which_heat_is_carried_cm-1": {"50%": 51, "90%": 155}, "percent_of_heat_by_frequency_cm-1": {"0 to 40": 33, "40 to 60": 38, "60 to 80": 12, "80 to 100": 2, "100 to 120": 3, "120 to 140": 1, "140 to 160": 2, "160 to 180": 3, "180 to 200": 1, "over 200": 5}, "percent_of_heat_by_branch": {"1": 26, "2": 33, "3": 25, "4": 0, "5": 1, "6": 1, "7 to 36": 15}, "modes_that_carry_the_most_heat": [{"branch": 3, "at": "q = (0, 1/11, 0)", "equivalent_wavevectors": 2, "frequency_cm-1": 38, "speed_km_per_s": 5.8, "lifetime_ps": 40, "percent_of_heat": 5.5}, {"branch": 3, "at": "q = (1/9, 0, 0)", "equivalent_wavevectors": 2, "frequency_cm-1": 45, "speed_km_per_s": 6.2, "lifetime_ps": 30, "percent_of_heat": 4.9}, {"branch": 3, "at": "q = (1/9, 0, −1/7)", "equivalent_wavevectors": 2, "frequency_cm-1": 51, "speed_km_per_s": 6.3, "lifetime_ps": 23, "percent_of_heat": 3.9}, {"branch": 2, "at": "q = (0, 0, 1/7)", "equivalent_wavevectors": 2, "frequency_cm-1": 29, "speed_km_per_s": 4.5, "lifetime_ps": 42, "percent_of_heat": 3.6}, {"branch": 2, "at": "q = (1/9, 1/11, 0)", "equivalent_wavevectors": 4, "frequency_cm-1": 36, "speed_km_per_s": 4.0, "lifetime_ps": 25, "percent_of_heat": 2.9}, {"branch": 1, "at": "q = (1/9, 0, 0)", "equivalent_wavevectors": 2, "frequency_cm-1": 23, "speed_km_per_s": 3.9, "lifetime_ps": 38, "percent_of_heat": 2.5}, {"branch": 2, "at": "q = (0, 1/11, 1/7)", "equivalent_wavevectors": 4, "frequency_cm-1": 36, "speed_km_per_s": 4.0, "lifetime_ps": 22, "percent_of_heat": 2.5}, {"branch": 3, "at": "q = (1/9, 1/11, 0)", "equivalent_wavevectors": 4, "frequency_cm-1": 57, "speed_km_per_s": 5.4, "lifetime_ps": 11, "percent_of_heat": 2.3}], "heat_capacity_weighted_anharmonic_linewidth_percent_of_frequency": 3.0, "cubic_forces_at_classical_thermal_displacements_percent_of_harmonic": 17, "four_phonon_percent_of_heat_carrying_phonons_scattering": 21, "tunnelling_percent_of_conductivity": 6}, "measured": ["Measured: thermal conductivity 3.57 W/(m K) (single crystal, along a, 300 K, less the electrons' part, steady-state comparative method).", "Measured: thermal conductivity 4.66 W/(m K) (single crystal, in the basal plane, 300 K, less the electrons' part, steady-state comparative method)."], "structure": {"cell": {"a": 5.769, "b": 4.793, "c": 7.506, "beta": 112.53}, "sites": [["Cu", "4e", 0.1459, 0.0398, 0.42], ["P", "4e", 0.2448, 0.7202, 0.6996], ["P", "4e", 0.4072, 0.1164, 0.0807]], "relaxed_in": "r²SCAN", "starting_structure": "a measured one from the Crystallography Open Database"}, "ground_state": {"method": "r²SCAN", "program": "dft", "energy_above_hull_meV_per_atom": 0, "magnetic_order": "none"}, "notes_on_the_results": {"notes": ["The direction of the lowest principal value lies 25° from the normal to a and b.", "The conductivity would be 33% higher without four-phonon scattering, and 1% lower in the relaxation-time approximation.", "Our own correction for the longest sound waves, which phono3py's mesh samples poorly, gives 18% of the conductivity.", "Tunnelling isn't calculated again for the mean values without four-phonon scattering, with one isotope of each element and in grains, but is held at 0.17 W/(m K).", "By the fitted force constants, the lowest optical mode at Γ is 89 cm⁻¹, with 83% of its kinetic energy on Cu and 17% on P; and the lowest mode of the waves that double the cell, at q = (1/2, 0, 0), is 69 cm⁻¹, moving the atoms mostly along b, with 68% of its kinetic energy on Cu and 32% on P (19% on P2 and 13% on P1).", "A separate calculation of its harmonic spectrum, by frozen waves, found no imaginary mode at its own wavevectors.", "The remaining notes are on the crystal's structure and ground state.", "At its size, the gap in r²SCAN is typically 20 to 40% too narrow, by our tests, and can be under half the real one."]}, "run_times": {"this_property": ["Drawing of randomly displaced supercells: 2 s on 4 vCPUs (Intel Xeon).", "r²SCAN single point, 46 runs: from 11 s (36 atoms, 12 k-points) to 88 s (60 atoms, 12 k-points) on 4 vCPUs, summing to 27 min.", "r²SCAN single point, 75 runs: from 6 s (36 atoms, 18 k-points) to 30 s (60 atoms, 2×2×2 k-mesh) on 16 vCPUs, summing to 14 min.", "r²SCAN single point (60 atoms, 20 k-points): 3 s on one H100 GPU.", "r²SCAN DFPT permittivity and Born charges with their ground state (12 atoms, 120 k-points, further k-points of its own for the field's response): 61 s on 16 vCPUs (AMD EPYC).", "phono3py and FourPhonon, phonon Boltzmann transport with three-phonon scattering and randomly sampled four-phonon processes, after a fit of force constants to given forces (12 atoms, 693 three-phonon q-points): 6.1 min on 16 vCPUs (AMD EPYC).", "Together these used 7.3 vCPU-hours and 3 s of an H100."]}}